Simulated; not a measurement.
{"molecule": "Hf(EtCp)", "what": "The cross section and rate for the ionisation of (ethylcyclopentadienyl)hafnium by electrons, with its polarisability, in the gas", "formula": "C7H9Hf", "ligands": {"EtCp": "ethylcyclopentadienyl"}, "about": "Each species is calculated as one molecule in vacuum, in its lowest form found. Molecules are chosen to fill series, and some have never been made.", "series": ["The ions of M(EtCp), in the gas", "The ions of HfX, in the gas", "The ions of Hf(EtCp)(NMe2)ₙ, in the gas"], "method": {"structure": "The lowest form found of the neutral, a doublet, from starts that the learned potential OrbMol-v2 proposed. It was relaxed in ωB97X-D3(BJ), in PySCF.", "cross_section": "The binary-encounter-Bethe (BEB) model of Kim and Rudd (Phys. Rev. A 50, 3954), a formula with no fitted constant, on the binding and kinetic energies of Hartree–Fock orbitals from PySCF 2.15.1. Those are in def2-TZVP. The level with the largest share (77%) of the orbital that ωB97X-D3(BJ)'s ion lacks is moved to ωB97M-V's vertical ionisation energy, as is any that lies above that, and the others keep Hartree–Fock's energies, which are often too deep. The rates depend strongly on those levels, so they're rougher than the peak. It's the total over all the ions that a collision gives, but leaves out excitation followed by autoionisation. Orbitals of like energies are listed together. Atoms beyond Ne have that basis uncontracted, and SBKJC core potentials, after Huo and Kim (Chem. Phys. Lett. 319, 576). Ionisation from those cores is left out.", "on_G₀W₀'s_levels": "The same sum, on ωB97X-D3(BJ)'s orbitals in that basis, with their binding energies from PySCF's G₀W₀ (density-fitted, by analytic continuation), and with no level moved. Each estimates a band of the photoelectron spectrum, without spin–orbit coupling, though beyond about 20 eV a real band often breaks up into satellites. Levels that DFT puts deeper than 40 eV only keep DFT's energies, and are marked so. A level's make-up is Löwdin's, in the free atoms' orbitals. Each spin has levels of its own, which only roughly stand for the ion's multiplets.", "dipole_and_polarisability": "ωB97M-V without its VV10 term, in PySCF, with all electrons in x2c-TZVPPall and diffuse functions. The polarisability is the electronic part alone, from the dipole in small static fields."}, "checks_against_measurements": ["On 1 measured peak cross section of a transition metal's compound, BEB on Hartree–Fock's levels is off by 0.30 Å² (2.0%), but that is too few to judge. BEB on G₀W₀'s levels is off by 9.7%.", "The rates, and the cross sections away from the peak, aren't checked.", "On 23 measured first photoelectron bands of transition metals' compounds (mostly closed shells), G₀W₀ is off by a mean of 0.25 eV (2.6%) and at most 0.7 eV, which passes the limit of 5% that was set beforehand. Their deeper levels aren't checked.", "On 16 measured polarisabilities (of hydrides, halides, three metallocenes and OsO4), ωB97M-V is off by a mean of 0.31 Å³ (3.6%), which passes the limit of 6% that was set beforehand, as do its trends. It had no case like this one, so this counts as unchecked."], "doubts": ["Some of these results are doubtful; see the notes after them."], "vertical_ionisation_energy_eV": {"ωB97M-V": 5.88, "PBE0-D3(BJ)": 5.82, "r²SCAN-D4": 5.81, "B2GP-PLYP-D3(BJ)": 5.82, "CCSD(T)": 6.06}, "Hartree–Fock_orbitals_[binding_eV,kinetic_eV,electrons]": [[5.8, 10.0, 1, "moved to the ionisation energy"], [6.5, 17.8, 1], [7.3, 32.6, 1, "moved to the ionisation energy"], [9.3, 30.3, 1], [9.5, 29.6, 2], [9.8, 28.9, 1], [13.6, 33.3, 6], [14.7, 35.5, 2], [15.0, 26.2, 2], [15.3, 33.9, 4], [16.1, 30.4, 2], [17.1, 23.6, 2], [18.9, 30.9, 2], [20.0, 32.1, 2], [20.7, 35.4, 2], [23.3, 35.9, 2], [26.4, 40.6, 4], [28.9, 36.4, 2], [32.4, 38.7, 2], [43.1, 44.1, 2], [44.4, 43.0, 2], [45.0, 42.8, 2], [80.8, 33.1, 2], [305.9, 435.9, 14]], "BEB_cross_section_Å²": {"8 eV": 1.85, "10 eV": 3.61, "12 eV": 5.45, "15 eV": 7.79, "20 eV": 12.0, "30 eV": 17.8, "50 eV": 21.8, "70 eV": 22.3, "100 eV": 21.1, "200 eV": 16.2, "500 eV": 9.35, "1000 eV": 5.63}, "its_peak": {"eV": 64, "Å²": 22.3}, "BEB_rate_coefficient_for_Maxwellian_electrons_m³_per_s": {"kT = 2 eV": {"value": 4.3e-15, "with_the_methods'_highest_and_lowest_ionisation_energies": [3.9e-15, 4.4e-15]}, "kT = 3 eV": {"value": 1.7e-14, "with_the_methods'_highest_and_lowest_ionisation_energies": [1.6e-14, 1.7e-14]}, "kT = 5 eV": {"value": 6.1e-14, "with_the_methods'_highest_and_lowest_ionisation_energies": [5.8e-14, 6.2e-14]}, "kT = 10 eV": {"value": 2.1e-13, "with_the_methods'_highest_and_lowest_ionisation_energies": [2.1e-13, 2.1e-13]}}, "on_G₀W₀'s_levels": {"G₀W₀_levels_[binding_eV,kinetic_eV,electrons,make-up]": [[5.9, 11.7, 1, "88% Hf 6s"], [5.9, 32.6, 1, "86% Hf 5d"], [6.3, 16.2, 1, "76% Hf 6s"], [9.1, 32.0, 2, "80% C 2p"], [9.3, 30.8, 2, "86% C 2p"], [12.5, 35.0, 4, "71% C 2p, 27% H 1s"], [12.8, 32.2, 2, "68% C 2p, 29% H 1s"], [13.4, 36.4, 2, "77% C 2p, 20% H 1s"], [13.8, 30.4, 4, "77% C 2p"], [13.8, 35.1, 2, "72% C 2p, 25% H 1s"], [14.8, 31.1, 2, "70% C 2p, 24% H 1s"], [15.7, 24.0, 2, "71% C 2p, 23% H 1s"], [16.9, 32.7, 2, "62% C 2p, 21% H 1s"], [17.8, 31.4, 2, "53% C 2p, 26% H 1s"], [18.2, 36.2, 2, "51% C 2p, 24% C 2s"], [20.6, 36.8, 2, "38% C 2s, 31% C 2p"], [22.6, 41.4, 4, "53% C 2s, 29% C 2p"], [24.9, 37.1, 2, "59% C 2s, 20% C 2p"], [27.2, 39.1, 2, "64% C 2s, 23% C 2p"], [40.4, 43.6, 3, "98% Hf 5p", "DFT's"], [41.0, 43.3, 3, "98% Hf 5p", "DFT's"], [73.0, 33.7, 2, "98% Hf 5s", "DFT's"], [279.9, 435.4, 14, "99% C 1s", "DFT's"]], "BEB_cross_section_Å²": {"8 eV": 1.87, "10 eV": 3.73, "12 eV": 5.59, "15 eV": 8.54, "20 eV": 13.5, "30 eV": 20.0, "50 eV": 24.4, "70 eV": 24.8, "100 eV": 23.4, "200 eV": 17.9, "500 eV": 10.2, "1000 eV": 6.16}, "its_peak": {"eV": 63, "Å²": 24.9}, "BEB_rate_coefficient_for_Maxwellian_electrons_m³_per_s": {"kT = 2 eV": 4.4e-15, "kT = 3 eV": 1.8e-14, "kT = 5 eV": 6.6e-14, "kT = 10 eV": 2.3e-13}, "agreement": "Its first level, at 5.87 eV, is 1% above ωB97M-V's vertical ionisation energy without its spin–orbit shift. Its peak is 11% above that on Hartree–Fock's levels, and its rate at kT = 3 eV is 6% above theirs."}, "in_ωB97M-V": {"dipole_moment_D": 1.64, "mean_polarisability_Å³": 24.6}, "atoms_in_ωB97X-D3(BJ)_Å": "Hf 0.000 0.000 0.000; C 2.428 0.593 0.048; C 1.833 1.537 -0.819; C 2.084 1.705 -2.296; C 2.971 0.627 -2.913; C 0.895 2.281 -0.057; C 0.930 1.814 1.291; C 1.879 0.755 1.350; H 3.166 -0.156 -0.240; H 1.110 1.734 -2.817; H 2.537 2.699 -2.455; H 3.973 0.622 -2.456; H 3.098 0.798 -3.993; H 2.531 -0.374 -2.779; H 0.270 3.088 -0.442; H 0.355 2.214 2.125; H 2.155 0.184 2.236", "notes_on_the_results": {"doubts": ["In the reference determinant of CCSD(T), Hf(EtCp) is a mixture of spins (⟨S²⟩ is 0.96, against 0.75 for a pure doublet), which makes CCSD(T) and B2GP-PLYP-D3(BJ) less sure.", "In ωB97M-V, Hf(EtCp)⁺ at the neutral's structure is a mixture of spins (⟨S²⟩ is 0.55, against 0.00 for a pure singlet), and no energy is corrected for that."]}, "run_times": ["ωB97X-D3(BJ) relaxations of a neutral species, with its vibrations, and its single points in four functionals and with spin–orbit coupling, and its ions at that structure, its Hartree–Fock orbitals and its dipole in small fields, in PySCF (17 atoms): 2,899 s on 8 vCPUs (AMD EPYC).", "ωB97X-D3(BJ) single points of a neutral and its cation, with the neutral's Hartree–Fock orbitals and G0W0 levels, in PySCF (17 atoms): 333 s on 8 vCPUs (AMD EPYC)."]}